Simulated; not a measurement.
{"formula": "Sc5Ga2Te", "space_group": "I4/mcm", "property": "magnetic ordering temperature, exchange couplings and magnons", "method": {"name": "r²SCAN linear response, with a classical Monte Carlo", "program": "The DFT code and UppASD 6.0.2"}, "notes": ["The spins are turned slightly, with all the electrons free to relax, and the energy is mapped on E = −Σ J e·e over pairs of unit vectors, so a positive J favours parallel spins.", "The Curie–Weiss temperature is much rougher than an ordering temperature, and can have the wrong sign where couplings compete.", "A coupling's neighbours are the number of such pairs that an atom of its first site has, on average.", "An element's sites are numbered as they come in the structure.", "The values leave out spin–orbit coupling.", "The remaining notes are on the crystal's structure and ground state.", "r²SCAN can give a metal moments that are too large, or that the real one lacks, and can choose the wrong order."], "caution": "Some of these results are doubtful; see the notes after them.", "structure": {"cell": {"a": 7.279, "c": 12.985}, "sites": [["Sc", "4c", 0, 0, 0], ["Sc", "16l", 0.1625, 0.6625, 0.1439], ["Ga", "8h", 0.3684, 0.8684, 0], ["Te", "4a", 0, 0, 0.25]], "relaxed_in": "r²SCAN", "starting_structure": "a calculated one from the Alexandria database"}, "values": {"curie_temperature_K": 294, "mean_field_temperature_K": 377, "curie_weiss_temperature_K": 374, "model_keeps_the_order": true, "magnon_bandwidth_meV": 514, "spin_wave_stiffness_meV_Å2": 984, "exchange_stiffness_pJ_per_m": 7.0, "mean_spins_with_what_they_induce_μB": {"Sc1": 0.74, "Sc2": 0.58}, "chief_couplings": [{"pair": "Sc2–Sc2", "distance_Å": 3.29, "neighbours": 1, "J_meV": 27.3}, {"pair": "Sc2–Sc2", "distance_Å": 3.34, "neighbours": 1, "J_meV": -1.1}, {"pair": "Sc2–Sc2", "distance_Å": 3.63, "neighbours": 2, "J_meV": 2.2}, {"pair": "Sc2–Sc2", "distance_Å": 3.74, "neighbours": 1, "J_meV": 0.14}, {"pair": "Sc2–Sc2", "distance_Å": 3.86, "neighbours": 4, "J_meV": 1.0}, {"pair": "Sc2–Sc2", "distance_Å": 5.01, "neighbours": 1, "J_meV": 3.2}, {"pair": "Sc2–Sc2", "distance_Å": 5.63, "neighbours": 2, "J_meV": 4.6}, {"pair": "Sc1–Sc2", "distance_Å": 3.31, "neighbours": 8, "J_meV": 12.1}, {"pair": "Sc1–Sc2", "distance_Å": 5.37, "neighbours": 8, "J_meV": 1.7}]}, "ground_state": {"method": "r²SCAN", "program": "dft", "energy_above_hull_meV_per_atom": 28, "magnetic_order": "ferromagnetic"}, "notes_on_the_results": {"notes": ["In this calculation it is a metal. The moment on Te (0.20 μB) counts as induced, and not as a spin. Induced moments are by Hirshfeld's partitioning.", "All of one atom's couplings add up to: Sc1 +139, Sc2 +81.8 meV. The model fades them out between 12 and 24 Å, and each sum is of the faded ones, though the chief couplings are given whole.", "In the model this order is stable against every small turn, so no spiral, canting or other order lies lower.", "Moments this small change their size as they turn, which the model leaves out, so the temperatures may be wrong by a factor of two or more.", "The magnons are from linear spin-wave theory without anisotropy. The higher magnons would be broadened by the electrons' spin flips. The model holds these small moments at a fixed size, so its magnons may be far off.", "The response is on a k-mesh of 245 points, with a smearing of 0.1 eV.", "A metal's distant couplings converge slowly. In our test on 142 metals of up to 16 atoms, by the force theorem, a k-mesh 1.5 times as fine, with the couplings faded out by 36 Å, changed the mean-field temperature by a median 1%. It changed those stiffnesses and magnon speeds that we would give as values by a median 3%, and one in ten by over 14%, and it reversed the order's stability against small turns in 9 of the metals."]}, "run_times": {"this_property": ["r²SCAN single point (16 atoms, 75 k-points, spin-polarised, light settings): 15 s on 4 vCPUs (AMD EPYC).", "r²SCAN single point with exchange couplings (16 atoms, 245 k-points, spin-polarised): 16 min on 16 vCPUs (Intel Xeon).", "UppASD, classical Heisenberg Monte Carlo temperature scan with the model's ground state and spin waves (10 spins and 8,398 couplings per cell, supercells of some thousands of spins): 5.0 min on 4 vCPUs (AMD EPYC).", "Together these used 4.5 vCPU-hours."]}}